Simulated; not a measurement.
{"formula": "Fe2TiSi", "space_group": "Fm-3m", "property": "Bader charges", "method": {"name": "r²SCAN, with Bader's analysis of the density", "program": "our DFT code", "known_error": "In our tests on over 100 crystals, our DFT code's and VASP's mean charges of an element differed by 0.01 e in the median, and by about 0.3 e at most, in perchlorates, where our DFT code's match a calculation with all the electrons."}, "notes": ["A Bader charge is not an oxidation state: in a salt it's usually smaller, and in an alloy it also counts how the atoms share the space.", "Our own script averages the atoms' charges, and gives any maximum of the density on a bond between two like atoms of a non-metal or metalloid to those atoms.", "The remaining notes are on the crystal's structure and ground state.", "In an intermetallic compound, boride, carbide or silicide of a transition metal, the gap in r²SCAN can be too wide as well as too narrow."], "values": {"mean_charges_e": {"Fe": -0.57, "Ti": 1.35, "Si": -0.21}, "mean_basin_volumes_Å3": {"Fe": 12.0, "Ti": 8.4, "Si": 12.6}}, "structure": {"cell": {"a": 5.645}, "sites": [["Fe", "8c", 0.25, 0.25, 0.25], ["Ti", "4a", 0, 0, 0], ["Si", "4b", 0.5, 0.5, 0.5]], "relaxed_in": "r²SCAN", "starting_structure": "a calculated one from the Materials Cloud three-dimensional crystals database, as copied in the data set Massive Atomic Diversity"}, "ground_state": {"method": "r²SCAN", "program": "our DFT code", "energy_above_hull_meV_per_atom": 0, "magnetic_order": "none"}, "run_times": {"this_property": ["Our DFT code, r²SCAN single point with Bader charges (4 atoms, 1,024 k-points): 5 s on 4 vCPUs (AMD EPYC)."]}}